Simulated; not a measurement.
{"subject": "Diffusion of Zn along the Σ5 (001) twist boundary of Mo (bcc)", "series": ["Solutes and the host's own atoms diffusing along the Σ5 (001) twist boundary of Mo (bcc), in which the moving element changes", "Diffusion of Zn along grain boundaries of Mo (bcc), in which the boundary changes", "Diffusion of Zn along the Σ5 (001) twist boundary of metals, in which the host changes"], "method": "Plane-wave PAW r²SCAN in our DFT code, at a cutoff of 450 eV, with no spin–orbit coupling, zero-point energy, tunnelling or entropy. The periodic cell has 164 sites and one defect, 10.0 Å from its images. Its size is fixed, as are the atoms at its second boundary, 13.1 Å away. The perfect crystal's cell has 128 sites, and meshes that are about as dense. A learned potential proposed the defect's forms and the hops between them, some of several atoms at once, within about 4.5 Å of the boundary. An optimiser of ours then relaxed on r²SCAN's forces the forms that might be lowest, and the forms and saddles of the lowest routes, aiming at 0.03 eV/Å, on 4 k-points and with a Gaussian smearing of 0.25 eV. Those runs had no spin. It passed by those of the host's hops that the potential, corrected by the case's DFT results, put about 0.3 eV or more under their route's top. For some lesser hop it found only a path that stays under the route's top, and no saddle. Hops in which atoms pass from site to site in a ring round the cell were left out. Each relaxed hop was traced from end to end, in steps that move no atom by more than about 1 Å, so a short one may have no points but its ends and its top. No frequencies were calculated. Each energy is a single point on 22 k-points, with a search for lower electronic states, extrapolated from a smearing of 0.15 eV. There the program solves a few k-points and interpolates to the rest, and the search's trials take a coarser mesh. The other methods are such single points on r²SCAN's deciding structures, on 22 k-points, scaled to their own volume of Mo: PBEsol (300 eV, lengths × 0.9932) and RPBE (300 eV, lengths × 1.008). Lengths, charges and moments are r²SCAN's. A route is a chain of hops that carries Zn on without end, at least partly along the named direction, and its migration barrier is its highest point over that defect's lowest form. A guest and its vacancy or extra atom travel together, within about half the cell's width, so routes on which they part are left out. Each activation energy counts from the lowest state in its own cell, so where the boundary binds the mover it can have a higher one than the crystal and still carry more. An activation energy adds the cost of forming that defect from the lowest state of Zn in the same cell, with the host's atoms taken from or given to the perfect crystal.", "known_errors": "In random cases without a gap, a second search, twice as hard and on another potential, changed the easiest direction's value by 0.03 eV on average (2% of the mean value), and by over 0.1 eV in 4 of 32, and the other direction's by 0.02 eV on average (1% of the mean value), and by over 0.1 eV in 3 of 32. In tests, mostly of metals' grain boundaries, a new search in a cell of about twice the area changed the easiest direction's value by 0.15 eV on average (8% of the mean value), and by over 0.1 eV in 7 of 12, and the other direction's by 0.13 eV on average (6% of the mean value), and by over 0.1 eV in 3 of 11. One ordered boundary or interface at 0 K isn't a real one, which is more disordered and has many routes.", "lab_check": "This sort missed its lab check, of activation energies in metals. Differences between guests in one metal were off by 0.41 eV, or 148% of their measured size. Differences between metals' self-diffusion were off by 0.50 eV, or 54% of their measured size. Most guests' measurements are of the triple product, which includes segregation, and were compared with the route's top over the guest in the perfect crystal. The median of three of our higher-energy boundaries stood for a polycrystal. Each was taken in its easiest direction, though a real polycrystal needs the harder ones too.", "clean_boundary": {"method": "r²SCAN", "crystal": "bcc", "sigma": 5, "disorientation_deg": 36.87, "energy_J_m2": 2.285, "excess_volume_A": 0.18, "work_of_separation_J_m2": 4.71, "roomiest_hole_radius_A": 2.09, "roomiest_hole_radius_in_the_bulk_A": 1.76, "repeat_in_coincidence_cells": 1, "found_by": "A search of 1,030 trials on interatomic potentials, ranked by the learned PET-MAD, varied the grains' slide, the boundary's number of atoms and its repeat, at the crystal's composition. r²SCAN relaxed the lowest candidates, and this is the lowest of those that ended soundly, or the simplest that ties with it. Another form lies within 3% of its energy."}, "in_the_perfect_crystal": [{"defect": "Zn on a site", "searched": {"PET-MAD": {"starts": 5, "forms": 1}, "r²SCAN": {"forms": 1}}, "forms": [{"form": "A", "Zn": {"neighbours_A": {"Mo": [2.76, 2.76, 2.76, 2.76, 2.76, 2.76, 2.76, 2.76, 3.11, 3.11, 3.11, 3.11, 3.11, 3.11]}, "next_atom_beyond_those_A": 4.46, "Voronoi_volume_A3": 15.9, "from_the_nearest_Mo_site_A": 0.0, "Bader_charge_e": -0.15}, "over_the_lowest_form_eV": {"r²SCAN": 0.0}}], "lowest_form_over_the_lowest_state_of_Zn_here_eV": {"r²SCAN": 0.0, "PBEsol": 0.0, "RPBE": 0.0}}, {"defect": "Zn in place of Mo, with one Mo vacancy", "searched": {"PET-MAD": {"starts": 25, "forms": 5, "paths": 11}, "r²SCAN": {"forms": 3, "paths": 3}}, "forms": [{"form": "A", "Zn": {"neighbours_A": {"Mo": [2.72, 2.72, 2.72, 2.78, 2.79, 2.79, 2.9, 3.01, 3.01, 3.01, 3.2, 3.21, 3.21]}, "next_atom_beyond_those_A": 4.3, "Voronoi_volume_A3": 17.6, "from_the_nearest_Mo_site_A": 0.16, "Bader_charge_e": -0.15}, "emptiest_Mo_site_before_it_was_emptied": {"neighbours_A": {"Mo": [2.73, 2.73, 2.73, 2.73, 2.73, 2.73, 2.73, 2.73, 3.15, 3.15, 3.15, 3.15, 3.15, 3.15]}, "next_atom_beyond_those_A": 4.46, "Voronoi_volume_A3": 15.6}, "nearest_atom_to_that_site_now_A": 2.57, "Zn_to_that_A": 2.57, "over_the_lowest_form_eV": {"r²SCAN": 0.0}}, {"form": "B", "Zn": {"neighbours_A": {"Mo": [2.75, 2.75, 2.75, 2.75, 2.76, 2.76, 2.76, 2.76, 3.1, 3.1, 3.1, 3.1, 3.12]}, "next_atom_beyond_those_A": 4.43, "Voronoi_volume_A3": 16.2, "from_the_nearest_Mo_site_A": 0.01, "Bader_charge_e": -0.24}, "emptiest_Mo_site_before_it_was_emptied": {"neighbours_A": {"Mo": [2.73, 2.73, 2.73, 2.73, 2.73, 2.73, 2.73, 2.73, 3.15, 3.15, 3.15, 3.15, 3.15, 3.15]}, "next_atom_beyond_those_A": 4.46, "Voronoi_volume_A3": 15.6}, "nearest_atom_to_that_site_now_A": 2.71, "Zn_to_that_A": 3.14, "over_the_lowest_form_eV": {"r²SCAN": 0.38}}], "lowest_form_over_the_lowest_state_of_Zn_here_eV": {"r²SCAN": 2.88, "PBEsol": 2.82, "RPBE": 2.58}, "main_hops": [{"hop": 1, "between_forms": ["A", "A"], "atoms_that_move_A": [["Zn", 2.4]], "Zn_at_the_top": {"neighbours_A": {"Mo": [2.65, 2.65, 2.65, 2.65, 2.65, 2.65]}, "next_atom_beyond_those_A": 3.39, "Voronoi_volume_A3": 19.3, "Bader_charge_e": -0.09}, "top_over_its_two_ends_eV": {"r²SCAN": [0.5, 0.5]}, "top_over_the_lowest_form_eV": {"r²SCAN": 0.5}}, {"hop": 2, "between_forms": ["A", "B"], "atoms_that_move_A": [["Mo", 2.68]], "Mo_at_the_top": {"neighbours_A": {"Mo": [2.63, 2.63, 2.67, 2.69, 2.7], "Zn": [2.68]}, "next_atom_beyond_those_A": 3.25, "Voronoi_volume_A3": 19.2, "Bader_charge_e": 0.14}, "top_over_its_two_ends_eV": {"r²SCAN": [1.48, 1.1]}, "top_over_the_lowest_form_eV": {"r²SCAN": 1.48}}], "lowest_route_in_any_direction": {"hops_in_a_repeat": 5, "repeat_A": 2.74, "highest_hop": 2, "migration_barrier_eV": {"r²SCAN": 1.48, "PBEsol": 1.36, "RPBE": 1.33}}}, {"defect": "Zn as an interstitial, or on a site beside an interstitial Mo atom", "not_calculated": "The learned potential put this defect's forms, and any routes that it found, over 1 eV above another's."}], "at_the_boundary": [{"defect": "Zn on a site", "searched": {"PET-OMAD": {"starts": 30, "forms": 14}, "r²SCAN": {"forms": 6}}, "forms": [{"form": "A", "Zn": {"height_A": 0.45, "neighbours_A": {"Mo": [2.56, 2.57, 2.65, 2.66, 2.69, 2.78, 2.85, 2.87, 2.89, 2.93, 3.29, 3.33]}, "next_atom_beyond_those_A": 4.11, "Voronoi_volume_A3": 15.6, "from_the_nearest_Mo_site_A": 0.09, "Bader_charge_e": -0.34}, "over_the_lowest_form_eV": {"r²SCAN": 0.0}}, {"form": "B", "Zn": {"height_A": 1.96, "neighbours_A": {"Mo": [2.56, 2.61, 2.69, 2.71, 2.78, 2.84, 2.92, 2.97, 2.99, 3.01, 3.07, 3.08]}, "next_atom_beyond_those_A": 3.58, "Voronoi_volume_A3": 16.3, "from_the_nearest_Mo_site_A": 0.07, "Bader_charge_e": -0.27}, "over_the_lowest_form_eV": {"r²SCAN": 0.05}}], "lowest_form_over_the_lowest_state_of_Zn_here_eV": {"r²SCAN": 0.0, "PBEsol": 0.0, "RPBE": 0.0}}, {"defect": "Zn in place of Mo, with one Mo vacancy", "searched": {"PET-OMAD": {"starts": 292, "forms": 295, "paths": 442}, "r²SCAN": {"forms": 23, "paths": 12, "further_tops_looked_at": 9}}, "forms": [{"form": "A", "Zn": {"height_A": 0.4, "neighbours_A": {"Mo": [2.51, 2.58, 2.65, 2.71, 2.8, 2.82, 2.91, 2.92, 2.96, 3.01, 3.05]}, "next_atom_beyond_those_A": 3.36, "Voronoi_volume_A3": 16.1, "from_the_nearest_Mo_site_A": 0.21, "Bader_charge_e": -0.32}, "emptiest_Mo_site_before_it_was_emptied": {"height_A": 1.95, "neighbours_A": {"Mo": [2.66, 2.66, 2.67, 2.67, 2.68, 2.68, 2.78, 2.78, 3.05, 3.07, 3.08, 3.26, 3.26]}, "next_atom_beyond_those_A": 4.14, "Voronoi_volume_A3": 15.3}, "nearest_atom_to_that_site_now_A": 1.59, "Zn_to_that_A": 5.32, "host_atoms_well_off_their_sites": 4, "over_the_lowest_form_eV": {"r²SCAN": 0.0}}, {"form": "B", "Zn": {"height_A": 1.02, "neighbours_A": {"Mo": [2.62, 2.68, 2.68, 2.7, 2.7, 2.71, 2.73, 2.79, 2.85, 3.02]}, "next_atom_beyond_those_A": 3.4, "Voronoi_volume_A3": 16.0, "from_the_nearest_Mo_site_A": 1.09, "Bader_charge_e": -0.32}, "emptiest_Mo_site_before_it_was_emptied": {"height_A": 1.95, "neighbours_A": {"Mo": [2.66, 2.66, 2.67, 2.67, 2.68, 2.68, 2.78, 2.78, 3.05, 3.07, 3.08, 3.26, 3.26]}, "next_atom_beyond_those_A": 4.14, "Voronoi_volume_A3": 15.3}, "nearest_atom_to_that_site_now_A": 1.61, "Zn_to_that_A": 1.69, "host_atoms_well_off_their_sites": 3, "over_the_lowest_form_eV": {"r²SCAN": 0.03}}, {"form": "C", "Zn": {"height_A": 0.44, "neighbours_A": {"Mo": [2.52, 2.56, 2.63, 2.63, 2.65, 2.8, 2.84, 2.91, 3.04, 3.1]}, "next_atom_beyond_those_A": 3.26, "Voronoi_volume_A3": 15.8, "from_the_nearest_Mo_site_A": 0.14, "Bader_charge_e": -0.37}, "emptiest_Mo_site_before_it_was_emptied": {"height_A": 0.39, "neighbours_A": {"Mo": [2.52, 2.56, 2.65, 2.67, 2.74, 2.78, 2.9, 2.93, 3.02, 3.02, 3.23, 3.24]}, "next_atom_beyond_those_A": 4.04, "Voronoi_volume_A3": 15.8}, "nearest_atom_to_that_site_now_A": 1.53, "Zn_to_that_A": 4.56, "host_atoms_well_off_their_sites": 1, "over_the_lowest_form_eV": {"r²SCAN": 0.05}}, {"form": "D", "Zn": {"height_A": 0.41, "neighbours_A": {"Mo": [2.52, 2.62, 2.63, 2.72, 2.74, 2.82, 2.88, 2.94, 2.98, 3.08, 3.25, 3.34]}, "next_atom_beyond_those_A": 4.06, "Voronoi_volume_A3": 16.4, "from_the_nearest_Mo_site_A": 0.14, "Bader_charge_e": -0.31}, "emptiest_Mo_site_before_it_was_emptied": {"height_A": 0.39, "neighbours_A": {"Mo": [2.51, 2.57, 2.65, 2.66, 2.74, 2.78, 2.9, 2.93, 3.02, 3.02, 3.22, 3.24]}, "next_atom_beyond_those_A": 4.04, "Voronoi_volume_A3": 15.8}, "nearest_atom_to_that_site_now_A": 1.67, "Zn_to_that_A": 4.38, "host_atoms_well_off_their_sites": 1, "over_the_lowest_form_eV": {"r²SCAN": 0.1}}, {"form": "E", "Zn": {"height_A": 0.47, "neighbours_A": {"Mo": [2.54, 2.54, 2.6, 2.63, 2.71, 2.76, 2.8, 2.81, 2.84, 2.89]}, "next_atom_beyond_those_A": 3.3, "Voronoi_volume_A3": 15.1, "from_the_nearest_Mo_site_A": 0.13, "Bader_charge_e": -0.34}, "emptiest_Mo_site_before_it_was_emptied": {"height_A": 0.39, "neighbours_A": {"Mo": [2.52, 2.56, 2.65, 2.67, 2.74, 2.78, 2.9, 2.93, 3.02, 3.02, 3.23, 3.24]}, "next_atom_beyond_those_A": 4.04, "Voronoi_volume_A3": 15.8}, "nearest_atom_to_that_site_now_A": 2.13, "Zn_to_that_A": 4.52, "over_the_lowest_form_eV": {"r²SCAN": 0.24}}, {"form": "F", "Zn": {"height_A": 0.38, "neighbours_A": {"Mo": [2.53, 2.63, 2.64, 2.7, 2.74, 2.76, 2.94, 2.96, 2.97, 2.98, 3.27]}, "next_atom_beyond_those_A": 4.02, "Voronoi_volume_A3": 16.2, "from_the_nearest_Mo_site_A": 0.09, "Bader_charge_e": -0.4}, "emptiest_Mo_site_before_it_was_emptied": {"height_A": 0.39, "neighbours_A": {"Mo": [2.52, 2.56, 2.65, 2.67, 2.74, 2.78, 2.9, 2.93, 3.02, 3.02, 3.23, 3.24]}, "next_atom_beyond_those_A": 4.04, "Voronoi_volume_A3": 15.8}, "nearest_atom_to_that_site_now_A": 1.39, "Zn_to_that_A": 2.58, "host_atoms_well_off_their_sites": 1, "over_the_lowest_form_eV": {"r²SCAN": 0.25}}, {"form": "G", "Zn": {"height_A": 0.43, "neighbours_A": {"Mo": [2.58, 2.62, 2.63, 2.69, 2.74, 2.8, 2.91, 2.92, 3.06, 3.25, 3.27]}, "next_atom_beyond_those_A": 3.99, "Voronoi_volume_A3": 17.3, "from_the_nearest_Mo_site_A": 0.1, "Bader_charge_e": -0.3}, "emptiest_Mo_site_before_it_was_emptied": {"height_A": 0.39, "neighbours_A": {"Mo": [2.52, 2.56, 2.65, 2.67, 2.74, 2.78, 2.9, 2.93, 3.02, 3.02, 3.23, 3.24]}, "next_atom_beyond_those_A": 4.04, "Voronoi_volume_A3": 15.8}, "nearest_atom_to_that_site_now_A": 2.23, "Zn_to_that_A": 2.64, "over_the_lowest_form_eV": {"r²SCAN": 0.4}}], "lowest_form_over_the_lowest_state_of_Zn_here_eV": {"r²SCAN": 1.25, "PBEsol": 1.37, "RPBE": 1.22}, "main_hops": [{"hop": 1, "between_forms": ["one that isn't listed", "one that isn't listed"], "atoms_that_move_A": [["Zn", 2.47], ["Mo", 1.65], ["Mo", 1.26]], "Zn_at_the_top": {"height_A": 0.01, "neighbours_A": {"Mo": [2.49, 2.5, 2.62, 2.64, 2.89]}, "next_atom_beyond_those_A": 3.12, "Voronoi_volume_A3": 18.4, "Bader_charge_e": -0.25}, "top_over_the_lowest_form_eV": {"r²SCAN": 1.1}}, {"hop": 2, "between_forms": ["one that isn't listed", "one that isn't listed"], "atoms_that_move_A": [["Mo", 2.15], ["Zn", 1.67], ["Mo", 1.52]], "Zn_at_the_top": {"height_A": 0.38, "neighbours_A": {"Mo": [2.57, 2.58, 2.58, 2.69, 2.75, 2.83, 2.89, 2.97, 3.01, 3.14, 3.3, 3.32]}, "next_atom_beyond_those_A": 3.98, "Voronoi_volume_A3": 16.6, "Bader_charge_e": -0.27}, "top_over_the_lowest_form_eV": {"r²SCAN": 1.13}}, {"hop": 3, "between_forms": ["D", "F"], "atoms_that_move_A": [["Zn", 2.48], ["Mo", 1.66], ["Mo", 1.26]], "Zn_at_the_top": {"height_A": 0.01, "neighbours_A": {"Mo": [2.49, 2.5, 2.62, 2.64, 2.89]}, "next_atom_beyond_those_A": 3.13, "Voronoi_volume_A3": 18.5, "Bader_charge_e": -0.25}, "top_over_its_two_ends_eV": {"r²SCAN": [1.02, 0.88]}, "top_over_the_lowest_form_eV": {"r²SCAN": 1.13}}, {"hop": 4, "between_forms": ["E", "G"], "atoms_that_move_A": [["Mo", 2.28]], "Mo_at_the_top": {"height_A": 0.03, "neighbours_A": {"Mo": [2.4, 2.44, 2.61, 2.67]}, "next_atom_beyond_those_A": 2.94, "Voronoi_volume_A3": 18.3, "Bader_charge_e": -0.04}, "top_over_its_two_ends_eV": {"r²SCAN": [0.92, 0.77]}, "top_over_the_lowest_form_eV": {"r²SCAN": 1.17}}], "lowest_route_along_[310]": {"hops_in_a_repeat": 45, "repeat_A": {"[310]": 4.98, "[-130]": 4.98}, "highest_hop": 4, "migration_barrier_eV": {"r²SCAN": 1.17, "PBEsol": 1.15, "RPBE": 1.06}}, "lowest_route_along_[-130]": {"hops_in_a_repeat": 45, "repeat_A": {"[310]": 4.98, "[-130]": 4.98}, "highest_hop": 4, "migration_barrier_eV": {"r²SCAN": 1.17, "PBEsol": 1.15, "RPBE": 1.06}}}, {"defect": "Zn as an interstitial, or on a site beside an interstitial Mo atom", "searched": {"PET-OMAD": {"starts": 263, "forms": 68, "paths": 1151}, "r²SCAN": {"forms": 17, "paths": 17, "further_tops_looked_at": 16}}, "forms": [{"form": "A", "Zn": {"height_A": 2.26, "neighbours_A": {"Mo": [2.39, 2.46, 2.48, 2.69, 2.7, 2.77, 2.78, 2.78, 2.81, 2.81, 3.14]}, "next_atom_beyond_those_A": 3.87, "Voronoi_volume_A3": 14.0, "from_the_nearest_Mo_site_A": 0.62, "Bader_charge_e": -0.44}, "Mo_atom_farthest_off_a_site": {"height_A": 0.89, "neighbours_A": {"Mo": [2.37, 2.47, 2.59, 2.65, 2.76, 2.83, 2.91], "Zn": [2.39]}, "next_atom_beyond_those_A": 3.02, "Voronoi_volume_A3": 14.5, "from_the_nearest_Mo_site_A": 1.69}, "Zn_to_that_A": 2.39, "host_atoms_well_off_their_sites": 1, "over_the_lowest_form_eV": {"r²SCAN": 0.0}}, {"form": "B", "Zn": {"height_A": 2.26, "neighbours_A": {"Mo": [2.39, 2.46, 2.48, 2.69, 2.7, 2.77, 2.78, 2.78, 2.81, 2.81, 3.14]}, "next_atom_beyond_those_A": 3.87, "Voronoi_volume_A3": 14.0, "from_the_nearest_Mo_site_A": 0.62, "Bader_charge_e": -0.44}, "Mo_atom_farthest_off_a_site": {"height_A": 0.89, "neighbours_A": {"Mo": [2.36, 2.47, 2.59, 2.65, 2.76, 2.82, 2.91], "Zn": [2.39]}, "next_atom_beyond_those_A": 3.02, "Voronoi_volume_A3": 14.5, "from_the_nearest_Mo_site_A": 1.69}, "Zn_to_that_A": 2.39, "host_atoms_well_off_their_sites": 1, "over_the_lowest_form_eV": {"r²SCAN": 0.02}}, {"form": "C", "Zn": {"height_A": 0.7, "neighbours_A": {"Mo": [2.38, 2.4, 2.42, 2.55, 2.69, 2.7, 2.77, 2.87, 2.89]}, "next_atom_beyond_those_A": 3.13, "Voronoi_volume_A3": 14.0, "from_the_nearest_Mo_site_A": 1.38, "Bader_charge_e": -0.44}, "host_atoms_well_off_their_sites": 1, "over_the_lowest_form_eV": {"r²SCAN": 0.22}}, {"form": "D", "Zn": {"height_A": 0.81, "neighbours_A": {"Mo": [2.39, 2.44, 2.51, 2.6, 2.66, 2.67, 2.68, 2.71, 2.73, 2.74]}, "next_atom_beyond_those_A": 3.8, "Voronoi_volume_A3": 13.2, "from_the_nearest_Mo_site_A": 0.67, "Bader_charge_e": -0.52}, "Mo_atom_farthest_off_a_site": {"height_A": 0.67, "neighbours_A": {"Mo": [2.39, 2.56, 2.57, 2.57, 2.66, 2.89, 2.97, 2.97], "Zn": [2.39]}, "next_atom_beyond_those_A": 3.23, "Voronoi_volume_A3": 14.5, "from_the_nearest_Mo_site_A": 1.72}, "Zn_to_that_A": 2.39, "host_atoms_well_off_their_sites": 1, "over_the_lowest_form_eV": {"r²SCAN": 0.48}}], "lowest_form_over_the_lowest_state_of_Zn_here_eV": {"r²SCAN": 1.23, "PBEsol": 1.23, "RPBE": 1.18}, "main_hops": [{"hop": 1, "between_forms": ["one that isn't listed", "one that isn't listed"], "atoms_that_move_A": [["Zn", 2.49], ["Mo", 1.73], ["Mo", 1.3]], "Zn_at_the_top": {"height_A": 0.08, "neighbours_A": {"Mo": [2.44, 2.45, 2.49, 2.52, 2.69, 2.74, 2.94, 3.01]}, "next_atom_beyond_those_A": 3.24, "Voronoi_volume_A3": 15.4, "Bader_charge_e": -0.41}, "top_over_the_lowest_form_eV": {"r²SCAN": 1.5}}, {"hop": 2, "between_forms": ["D", "C"], "atoms_that_move_A": [["Zn", 2.49], ["Mo", 1.72], ["Mo", 1.3]], "Zn_at_the_top": {"height_A": 0.08, "neighbours_A": {"Mo": [2.44, 2.45, 2.48, 2.52, 2.69, 2.74, 2.95, 3.02]}, "next_atom_beyond_those_A": 3.23, "Voronoi_volume_A3": 15.4, "Bader_charge_e": -0.41}, "top_over_its_two_ends_eV": {"r²SCAN": [1.03, 1.28]}, "top_over_the_lowest_form_eV": {"r²SCAN": 1.51}}], "lowest_route_along_[310]": {"hops_in_a_repeat": 12, "repeat_A": {"[310]": 4.98, "[-130]": 4.98}, "highest_hop": 2, "migration_barrier_eV": {"r²SCAN": 1.51, "PBEsol": 1.58, "RPBE": 1.4}}, "lowest_route_along_[-130]": {"hops_in_a_repeat": 12, "repeat_A": {"[310]": 4.98, "[-130]": 4.98}, "highest_hop": 2, "migration_barrier_eV": {"r²SCAN": 1.51, "PBEsol": 1.58, "RPBE": 1.4}}}], "result": {"in the perfect crystal": {"carried_in_r²SCAN_by": "Zn in place of Mo, with one Mo vacancy", "activation_energy_eV": {"r²SCAN": 4.35, "PBEsol": 4.18, "RPBE": 3.92}}, "along [310]": {"carried_in_r²SCAN_by": "Zn in place of Mo, with one Mo vacancy", "activation_energy_eV": {"r²SCAN": 2.42, "PBEsol": 2.51, "RPBE": 2.28}}, "along [-130]": {"carried_in_r²SCAN_by": "Zn in place of Mo, with one Mo vacancy", "activation_energy_eV": {"r²SCAN": 2.42, "PBEsol": 2.51, "RPBE": 2.28}}, "segregation_energy_eV_negative_if_bound": {"r²SCAN": -0.56, "PBEsol": -0.48, "RPBE": -0.45}, "easiest_top_over_the_lowest_state_in_the_perfect_crystal_eV": {"r²SCAN": 1.86, "PBEsol": 2.03, "RPBE": 1.84}, "easiest_direction_less_the_perfect_crystal_eV": {"r²SCAN": -1.94, "PBEsol": -1.67, "RPBE": -1.63}, "agreement": "The methods agree on the sign. In r²SCAN, PBEsol and RPBE the activation energy is lower along the boundary. They span 0.31 eV, or 16% of the largest.", "with_the_segregation_energy_counted": {"about": "That difference plus the segregation energy is the change in the activation energy of the flux of Zn, while it's dilute and in equilibrium with the perfect crystal. A strongly bound one soon fills its sites, and then gains less.", "easiest_direction_less_the_perfect_crystal_eV": {"r²SCAN": -2.5, "PBEsol": -2.15, "RPBE": -2.08}, "agreement": "The methods agree on the sign. In r²SCAN, PBEsol and RPBE that flux has a lower activation energy along the boundary. They span 0.42 eV, or 17% of the largest."}, "second_code": "On the same structures and the relaxations' k-points, r²SCAN gives the easiest route a migration barrier of 1.19 eV in our DFT code and 1.20 eV in VASP, 0% apart.", "log10_rates": {"about": "The common logarithm of (kT/h) exp(−E/kT), per second, with that activation energy as E. The prefactor is assumed, and entropies and correlation are left out, so it may be off by a few powers of ten.", "at_100_C": {"easiest direction": {"r²SCAN": -19.8, "PBEsol": -21.0, "RPBE": -17.9, "spread": 3.1}, "perfect crystal": {"r²SCAN": -45.9, "PBEsol": -43.6, "RPBE": -40.1, "spread": 5.8}}, "at_400_C": {"easiest direction": {"r²SCAN": -5.0, "PBEsol": -5.6, "RPBE": -3.9, "spread": 1.7}, "perfect crystal": {"r²SCAN": -19.4, "PBEsol": -18.1, "RPBE": -16.2, "spread": 3.2}}}}, "structures": {"of": "Zn in place of Mo, with one Mo vacancy, at the boundary, relaxed in r²SCAN", "cell_A": [[9.9636, 0.0, 0.0], [0.0, 9.9636, 0.0], [-1.9842, 1.9842, 26.1971]], "boundary_at_z_A": 13.1, "symbols": "Mo Mo Mo Mo Mo Mo Mo Mo Mo Mo Mo Mo Mo Mo Mo Mo Mo Mo Mo Mo Mo Mo Mo Mo Mo Mo Mo Mo Mo Mo Mo Mo Mo Mo Mo Mo Mo Mo Mo Mo Mo Mo Mo Mo Mo Mo Mo Mo Mo Mo Mo Mo Mo Mo Mo Mo Mo Mo Mo Mo Mo Mo Mo Mo Mo Mo Mo Mo Mo Mo Mo Mo Mo Mo Mo Mo Mo Mo Mo Mo Mo Mo Mo Mo Mo Mo Mo Mo Mo Mo Mo Mo Mo Mo Mo Mo Mo Mo Mo Mo Mo Mo Mo Mo Mo Mo Mo Mo Mo Mo Mo Mo Mo Mo Mo Mo Mo Mo Mo Mo Mo Mo Mo Mo Mo Mo Mo Mo Mo Mo Mo Mo Mo Mo Mo Mo Mo Mo Mo Mo Mo Mo Mo Mo Mo Mo Mo Mo Mo Mo Mo Mo Mo Mo Mo Mo Mo Mo Mo Mo Mo Mo Zn", "lowest_form_A": [[8.54, 0.08, 0.0], [5.4, 1.92, 0.0], [1.43, -0.25, 0.39], [2.55, 2.24, 0.39], [3.64, 0.35, 1.73], [5.33, -3.34, 1.73], [6.58, -0.43, 1.92], [7.37, 2.43, 1.92], [4.48, 3.49, 1.95], [4.99, 2.98, 24.25], [3.92, 5.87, 24.27], [6.05, 0.1, 24.27], [3.14, -1.15, 24.47], [1.84, 2.14, 24.47], [3.74, 1.05, 25.81], [1.25, -0.07, 25.81], [13.52, 5.06, 0.0], [10.38, 6.9, 0.0], [6.41, 4.73, 0.39], [7.53, 7.23, 0.39], [8.62, 5.33, 1.73], [10.31, 1.65, 1.73], [11.56, 4.55, 1.92], [12.35, 7.41, 1.92], [9.46, 8.47, 1.95], [9.97, 7.96, 24.25], [8.91, 10.85, 24.27], [11.03, 5.08, 24.27], [8.13, 3.83, 24.47], [6.83, 7.12, 24.47], [8.72, 6.03, 25.81], [6.23, 4.91, 25.81], [1.49, -0.46, 3.4], [2.48, 2.45, 3.41], [4.48, -1.49, 3.42], [5.46, 1.5, 3.43], [8.48, 0.5, 3.43], [5.47, -3.48, 4.96], [3.48, 0.49, 4.97], [7.46, 2.49, 5.01], [6.47, -0.5, 5.01], [4.48, 3.49, 5.01], [1.49, -0.49, 6.57], [4.47, -1.49, 6.58], [2.48, 2.49, 6.58], [5.47, 1.5, 6.58], [8.46, 0.5, 6.58], [0.48, 1.5, 8.13], [3.47, 0.5, 8.16], [2.48, -2.49, 8.17], [6.46, -0.5, 8.16], [4.48, 3.48, 8.15], [1.48, -0.5, 9.74], [4.47, -1.5, 9.76], [5.46, 1.49, 9.73], [2.49, 2.49, 9.74], [8.43, 0.5, 9.72], [0.46, 1.5, 11.21], [2.53, -2.44, 11.35], [3.4, 0.39, 11.33], [4.51, 3.49, 11.27], [6.4, -0.49, 11.31], [3.36, 5.38, 12.75], [1.16, -0.04, 13.19], [4.81, -1.93, 13.19], [7.34, 2.8, 14.17], [5.24, 1.39, 12.85], [6.16, 0.02, 14.8], [4.72, 3.05, 14.81], [1.95, 1.85, 15.03], [-0.88, 1.0, 15.05], [3.0, -1.0, 14.76], [6.95, 1.94, 16.58], [4.01, 0.98, 16.4], [3.0, 3.98, 16.52], [4.97, -1.95, 16.47], [1.04, -0.04, 16.46], [4.97, 2.98, 18.03], [5.99, -0.01, 18.05], [-0.96, 0.98, 18.08], [1.99, 1.97, 18.06], [3.0, -1.01, 18.02], [6.98, 1.99, 19.64], [3.0, 3.98, 19.63], [3.99, 0.99, 19.6], [4.99, -2.0, 19.63], [1.01, -0.01, 19.63], [4.98, 2.98, 21.18], [5.98, -0.0, 21.19], [4.0, 5.96, 21.18], [1.99, 1.98, 21.23], [3.01, -1.01, 21.22], [6.98, 2.01, 22.78], [3.0, 3.96, 22.77], [0.01, 2.98, 22.76], [3.96, 0.98, 22.78], [1.04, -0.0, 22.79], [6.48, 4.52, 3.41], [7.46, 7.44, 3.41], [9.46, 3.49, 3.42], [10.44, 6.48, 3.43], [13.46, 5.48, 3.42], [10.45, 1.51, 4.96], [8.47, 5.47, 4.97], [12.44, 7.47, 5.01], [11.46, 4.48, 5.0], [9.46, 8.47, 5.01], [6.47, 4.49, 6.58], [9.45, 3.49, 6.58], [7.47, 7.47, 6.56], [10.45, 6.48, 6.57], [13.44, 5.48, 6.56], [5.47, 6.47, 8.12], [8.47, 5.48, 8.17], [7.46, 2.5, 8.19], [11.45, 4.49, 8.14], [9.46, 8.48, 8.16], [6.47, 4.49, 9.76], [9.45, 3.49, 9.77], [10.46, 6.49, 9.72], [7.48, 7.48, 9.7], [13.43, 5.48, 9.7], [5.48, 6.48, 11.2], [7.44, 2.53, 11.39], [8.46, 5.44, 11.37], [9.51, 8.48, 11.3], [11.41, 4.5, 11.27], [7.62, 7.57, 12.77], [8.26, 10.37, 12.79], [6.17, 4.84, 13.04], [9.8, 3.15, 13.05], [10.58, 6.57, 12.8], [11.29, 4.95, 14.72], [9.82, 7.94, 14.81], [6.87, 6.96, 15.06], [4.1, 6.08, 14.97], [8.6, 5.16, 14.18], [11.95, 6.98, 16.42], [9.03, 6.01, 16.58], [7.99, 8.96, 16.51], [9.92, 3.05, 16.36], [6.06, 4.89, 16.39], [9.98, 7.96, 18.05], [10.99, 4.96, 18.02], [4.01, 5.97, 18.04], [6.97, 6.97, 18.09], [7.99, 3.98, 18.06], [11.97, 6.97, 19.6], [7.98, 8.96, 19.63], [8.98, 5.97, 19.65], [9.98, 2.98, 19.6], [6.0, 4.97, 19.61], [9.98, 7.96, 21.19], [10.98, 4.98, 21.18], [8.98, 10.95, 21.2], [6.97, 6.97, 21.24], [7.99, 3.97, 21.23], [11.96, 6.99, 22.76], [7.98, 8.94, 22.77], [4.99, 7.96, 22.78], [8.94, 5.96, 22.79], [6.02, 4.98, 22.78], [2.57, 2.57, 12.7]], "top_of_the_easiest_route_A": [[8.54, 0.08, 0.0], [5.4, 1.92, 0.0], [1.43, -0.25, 0.39], [2.55, 2.24, 0.39], [3.64, 0.35, 1.73], [5.33, -3.34, 1.73], [6.58, -0.43, 1.92], [7.37, 2.43, 1.92], [4.48, 3.49, 1.95], [4.99, 2.98, 24.25], [3.92, 5.87, 24.27], [6.05, 0.1, 24.27], [3.14, -1.15, 24.47], [1.84, 2.14, 24.47], [3.74, 1.05, 25.81], [1.25, -0.07, 25.81], [13.52, 5.06, 0.0], [10.38, 6.9, 0.0], [6.41, 4.73, 0.39], [7.53, 7.23, 0.39], [8.62, 5.33, 1.73], [10.31, 1.65, 1.73], [11.56, 4.55, 1.92], [12.35, 7.41, 1.92], [9.46, 8.47, 1.95], [9.97, 7.96, 24.25], [8.91, 10.85, 24.27], [11.03, 5.08, 24.27], [8.13, 3.83, 24.47], [6.83, 7.12, 24.47], [8.72, 6.03, 25.81], [6.23, 4.91, 25.81], [1.51, -0.48, 3.41], [2.5, 2.44, 3.41], [4.49, -1.51, 3.42], [5.47, 1.48, 3.42], [8.5, 0.48, 3.43], [5.5, -3.51, 4.95], [3.52, 0.46, 4.97], [7.5, 2.46, 5.0], [6.51, -0.53, 5.0], [4.51, 3.46, 5.01], [1.53, -0.54, 6.58], [4.52, -1.54, 6.56], [2.54, 2.44, 6.59], [5.52, 1.45, 6.57], [8.52, 0.45, 6.58], [0.57, 1.44, 8.15], [3.54, 0.44, 8.15], [2.54, -2.55, 8.15], [6.53, -0.55, 8.15], [4.53, 3.42, 8.16], [1.56, -0.56, 9.74], [4.56, -1.56, 9.68], [5.56, 1.44, 9.68], [2.6, 2.43, 9.81], [8.55, 0.4, 9.72], [0.64, 1.46, 11.23], [2.67, -2.51, 11.23], [3.61, 0.26, 11.32], [4.73, 3.3, 11.35], [6.35, -0.43, 11.3], [3.4, 1.82, 13.13], [1.1, -0.0, 13.3], [4.68, -2.1, 13.16], [6.58, 2.06, 13.38], [5.89, -0.01, 14.69], [4.81, 3.2, 14.84], [1.79, 2.11, 14.93], [-1.09, 1.12, 15.0], [2.95, -0.87, 14.85], [6.85, 2.05, 16.45], [3.92, 1.09, 16.38], [2.93, 4.07, 16.52], [4.9, -1.9, 16.44], [0.96, 0.05, 16.46], [4.92, 3.04, 18.04], [5.92, 0.06, 18.0], [-1.05, 1.03, 18.05], [1.94, 2.04, 18.05], [2.94, -0.93, 18.02], [6.93, 2.02, 19.61], [2.95, 4.02, 19.64], [3.94, 1.04, 19.61], [4.94, -1.94, 19.62], [0.96, 0.04, 19.63], [4.96, 3.01, 21.19], [5.95, 0.03, 21.18], [3.96, 6.0, 21.2], [1.96, 2.02, 21.23], [2.98, -0.97, 21.23], [6.96, 2.02, 22.77], [2.98, 3.97, 22.78], [-0.01, 3.0, 22.78], [3.94, 1.0, 22.78], [1.02, 0.01, 22.79], [6.5, 4.5, 3.4], [7.48, 7.42, 3.41], [9.48, 3.47, 3.43], [10.46, 6.46, 3.43], [13.48, 5.46, 3.43], [10.49, 1.47, 4.96], [8.5, 5.44, 4.96], [12.48, 7.44, 5.0], [11.49, 4.45, 5.01], [9.5, 8.44, 5.02], [6.51, 4.44, 6.55], [9.52, 3.44, 6.58], [7.52, 7.43, 6.57], [10.5, 6.43, 6.59], [13.48, 5.43, 6.58], [5.52, 6.42, 8.11], [8.52, 5.43, 8.13], [7.54, 2.44, 8.12], [11.52, 4.42, 8.18], [9.53, 8.4, 8.19], [6.52, 4.42, 9.68], [9.58, 3.41, 9.74], [10.53, 6.37, 9.76], [7.54, 7.45, 9.71], [13.49, 5.36, 9.76], [5.51, 6.4, 11.16], [7.65, 2.5, 11.18], [8.41, 5.33, 11.19], [9.71, 8.24, 11.42], [11.39, 4.4, 11.39], [7.48, 7.7, 12.67], [8.46, 10.17, 12.69], [6.23, 5.04, 13.22], [9.59, 2.98, 13.08], [11.75, 7.03, 13.48], [9.2, 5.88, 13.47], [11.03, 4.94, 14.91], [9.8, 8.11, 14.82], [6.91, 6.95, 15.01], [3.98, 6.11, 15.05], [7.9, 4.0, 14.94], [11.89, 7.06, 16.49], [8.95, 6.03, 16.49], [7.89, 9.03, 16.44], [9.88, 3.06, 16.5], [5.94, 5.04, 16.51], [9.91, 8.02, 18.02], [10.92, 5.03, 18.06], [3.94, 6.05, 18.08], [6.92, 7.03, 18.07], [7.92, 4.03, 18.07], [11.92, 7.02, 19.63], [7.93, 9.0, 19.61], [8.93, 6.02, 19.64], [9.92, 3.02, 19.64], [5.95, 5.02, 19.64], [9.94, 8.0, 21.18], [10.94, 5.01, 21.2], [8.94, 10.98, 21.19], [6.94, 7.0, 21.23], [7.95, 4.01, 21.24], [11.94, 7.0, 22.77], [7.96, 8.96, 22.77], [4.97, 7.98, 22.77], [8.92, 5.98, 22.79], [6.0, 5.0, 22.79], [3.52, 5.12, 12.72]]}, "run_times": ["search for forms and paths on the learned potential PET-OMAD, 22 runs (163 to 165 atoms): 1 to 1,129 s each on 8 vCPUs (AMD EPYC 9755).", "search for forms and paths on the learned potential PET-OMAD, 2 runs (163 to 165 atoms): 2,108 to 5,082 s each on 16 vCPUs (AMD EPYC 9755).", "force constants on the learned potential PET-OMAD, from which DFT's optimiser starts, 22 runs (163 to 165 atoms): 38 to 162 s each on 8 vCPUs (AMD EPYC 9755).", "r²SCAN relaxations of forms, paths and saddles in our DFT code, 32 runs (163 to 165 atoms): 12 to 239 s each on one H100.", "r²SCAN single point, with a search for lower electronic states, in our DFT code, 24 runs (127 to 165 atoms): 32 to 53 s each on one H100.", "PBEsol stresses of the perfect crystal, for its lattice, in our DFT code (1 atoms): 5 s on 16 vCPUs (AMD EPYC).", "PBEsol single point, with a search for lower electronic states, in our DFT code, 14 runs (127 to 165 atoms): 22 to 29 s each on one H100.", "RPBE stresses of the perfect crystal, for its lattice, in our DFT code (1 atoms): 4 s on 16 vCPUs (AMD EPYC).", "RPBE single point, with a search for lower electronic states, in our DFT code, 13 runs (127 to 165 atoms): 17 to 27 s each on one H100.", "r²SCAN single point, with a search for lower electronic states, in our DFT code (164 atoms): 46 s on one H200.", "RPBE single point, with a search for lower electronic states, in our DFT code (164 atoms): 23 s on one H200.", "search for forms and paths on the learned potential PET-MAD, 9 runs (127 to 129 atoms): 3 to 3,545 s each on 8 vCPUs (AMD EPYC, Intel Xeon).", "r²SCAN relaxations of forms, paths and saddles in our DFT code, 7 runs (127 to 128 atoms): 425 to 1,130 s each on 8 vCPUs (AMD EPYC 9755).", "r²SCAN single point, with a search for lower electronic states, in our DFT code (128 atoms): 265 s on 16 vCPUs (AMD EPYC).", "PBEsol single point, with a search for lower electronic states, in our DFT code (128 atoms): 143 s on 16 vCPUs (AMD EPYC).", "RPBE single point, with a search for lower electronic states, in our DFT code (128 atoms): 108 s on 16 vCPUs (AMD EPYC)."]}